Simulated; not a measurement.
{"formula": "Mn2Pd6Sn", "space_group": "P-1", "property": "orbital make-up of the electronic states", "method": {"name": "r²SCAN, with Löwdin's projections of the states", "program": "our DFT code", "known_error": "In our tests on 61 crystals, our DFT code and VASP agreed within 0.05 eV on a centre and 1 point on a share nine times in ten, but another choice of orbitals often changes a share by 10 to 60% of itself, and typically moves a centre by 0.1 eV, or by 0.3 for an early metal's d and 0.7 for a metal's p."}, "notes": ["Our DFT code projects the states on free atoms' orbitals, made orthogonal by Löwdin's method, and our own script averages over energy, so counts and shares are approximate.", "A shell's centre is the mean energy of the middle 80% of its filled states, over all its element's atoms, and its marks are the means around their 10% and 90% points. Its count includes its share of the bonds, so a formally empty shell has one too.", "Energies are from the Fermi level, and states are counted down to −12 eV, or −17 for Sn 5s and Sn 5p. A shell may have gaps between its marks, so its centre is a mean and needn't be a level. Weight in a distant band can pull a mark far out, and the centre too.", "Densities of states are of both spins, and are converged to about 5%, except beside narrow peaks and in dips. Those at the Fermi level are averaged over about 0.1 eV, so beside a steep edge they take in its tail.", "The rest of the states lies in shells that aren't named, such as most elements' outer s, or in no orbital, as between the atoms. Most metals' empty p shells aren't projected on, so their neighbours' counts and shares take in part of that weight.", "These states are calculated without spin–orbit coupling, which would split Sn 5p.", "The remaining notes are on the crystal's structure and ground state.", "r²SCAN can give a metal moments that are too large, or that the real one lacks, and can choose the wrong order."], "values": {"filled_shells": {"Mn 3d": {"electrons_per_atom": 5.4, "centre_eV": -3.31, "lower_mark_eV": -4.8, "upper_mark_eV": -1.5}, "Pd 4d": {"electrons_per_atom": 9.4, "centre_eV": -2.87, "lower_mark_eV": -4.8, "upper_mark_eV": -1.1}, "Sn 5s": {"electrons_per_atom": 1.3, "centre_eV": -8.34, "lower_mark_eV": -9.5, "upper_mark_eV": -2.1}, "Sn 5p": {"electrons_per_atom": 2.7, "centre_eV": -4.11, "lower_mark_eV": -6.0, "upper_mark_eV": -0.8}}, "states_at_the_fermi_level_per_eV_per_atom": 0.36, "mean_states_per_eV_per_atom_in_ranges_from_the_fermi_level": {"−1.5 to 0 eV": 1.0, "−0.3 to 0 eV": 0.37, "0 to 0.3 eV": 0.36, "0 to 1.5 eV": 0.41}, "shares_at_the_fermi_level_percent": {"Pd 4d": 42, "Mn 3d": 13, "Sn 5p": 12, "Sn 5s": 3, "the rest": 31}, "states_at_the_fermi_level_per_eV_per_atom_of_its_element": {"Mn 3d": 0.21, "Pd 4d": 0.22, "Sn 5s": 0.096, "Sn 5p": 0.4}}, "structure": {"cell": {"a": 4.686, "b": 4.918, "c": 6.439, "alpha": 73.06, "beta": 78.8, "gamma": 83.42}, "sites": [["Mn", "2i", 0.3381, 0.6613, 0.3407], ["Pd", "2i", 0.1117, 0.5465, 0.771], ["Pd", "2i", 0.2189, 0.1187, 0.5568], ["Pd", "2i", 0.447, 0.2152, 0.1118], ["Sn", "1a", 0, 0, 0]], "relaxed_in": "r²SCAN", "starting_structure": "a calculated one from the Alexandria database"}, "ground_state": {"method": "r²SCAN", "program": "our DFT code", "energy_above_hull_meV_per_atom": 50, "magnetic_order": "antiferromagnetic"}, "notes_on_the_results": {"notes": ["Within 1.5 eV of the Fermi level the density of states, per eV and atom and averaged over about 0.1 eV, is highest (1.83) at −1.10 eV. Within 1.5 eV of the Fermi level it is lowest (0.35) at +0.10 eV."]}, "run_times": {"this_property": ["Our DFT code, r²SCAN single point with density of states (18 atoms, 180 k-points, 1,320-point k-mesh for the density of states, spin-polarised): 4.0 min on 16 vCPUs (AMD EPYC)."]}}